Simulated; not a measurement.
{"formula": "Y2FeAl8", "space_group": "P4/mmm", "property": "orbital make-up of the electronic states", "method": {"name": "r²SCAN, with Löwdin's projections of the states", "program": "our DFT code", "known_error": "In our tests on 61 crystals, our DFT code and VASP agreed within 0.05 eV on a centre and 1 point on a share nine times in ten, but another choice of orbitals often changes a share by 10 to 60% of itself, and typically moves a centre by 0.1 eV, or by 0.3 for an early metal's d and 0.7 for a metal's p."}, "notes": ["Our DFT code projects the states on free atoms' orbitals, made orthogonal by Löwdin's method, and our own script averages over energy, so counts and shares are approximate.", "A shell's centre is the mean energy of the middle 80% of its filled states, over all its element's atoms, and its marks are the means around their 10% and 90% points. Its count includes its share of the bonds, so a formally empty shell has one too.", "Energies are from the Fermi level, and states are counted down to −12 eV, or −17 for Y 4d and Al 3p. A shell may have gaps between its marks, so its centre is a mean and needn't be a level. Weight in a distant band can pull a mark far out, and the centre too.", "Densities of states are of both spins, and are converged to about 5%, except beside narrow peaks and in dips. Those at the Fermi level are averaged over about 0.1 eV, so beside a steep edge they take in its tail.", "The rest of the states lies in shells that aren't named, such as most elements' outer s, or in no orbital, as between the atoms. Most metals' empty p shells aren't projected on, so their neighbours' counts and shares take in part of that weight.", "The d shell of Y is wide enough to take in part of the neighbours' states, so its weight in the filled states and at the Fermi level can be too high.", "The remaining notes are on the crystal's structure and ground state.", "r²SCAN puts the magnetic metals Cr, Fe and Co too low in energy beside many of their compounds, so one that has been made can seem unstable, most of all where that element is among its competing phases.", "r²SCAN can give a metal moments that are too large, or that the real one lacks, and can choose the wrong order."], "values": {"filled_shells": {"Y 4d": {"electrons_per_atom": 2.7, "centre_eV": -2.48, "lower_mark_eV": -5.7, "upper_mark_eV": -0.6}, "Fe 3d": {"electrons_per_atom": 7.0, "centre_eV": -2.01, "lower_mark_eV": -3.5, "upper_mark_eV": -0.7}, "Al 3p": {"electrons_per_atom": 2.1, "centre_eV": -3.24, "lower_mark_eV": -7.1, "upper_mark_eV": -0.9}}, "states_at_the_fermi_level_per_eV_per_atom": 0.29, "mean_states_per_eV_per_atom_in_ranges_from_the_fermi_level": {"−1.5 to 0 eV": 0.5, "−0.3 to 0 eV": 0.29, "0 to 0.3 eV": 0.3, "0 to 1.5 eV": 0.38}, "shares_at_the_fermi_level_percent": {"Al 3p": 42, "Y 4d": 25, "Fe 3d": 24, "the rest": 10}, "states_at_the_fermi_level_per_eV_per_atom_of_its_element": {"Y 4d": 0.39, "Fe 3d": 0.76, "Al 3p": 0.17}}, "structure": {"cell": {"a": 4.221, "c": 11.155}, "sites": [["Y", "2g", 0, 0, 0.3077], ["Fe", "1a", 0, 0, 0], ["Al", "2e", 0, 0.5, 0.5], ["Al", "2h", 0.5, 0.5, 0.308], ["Al", "4i", 0, 0.5, 0.1165]], "relaxed_in": "r²SCAN", "starting_structure": "a calculated one from the Alexandria database"}, "ground_state": {"method": "r²SCAN", "program": "our DFT code", "energy_above_hull_meV_per_atom": 36, "magnetic_order": "antiferromagnetic"}, "notes_on_the_results": {"notes": ["Within 1.5 eV of the Fermi level the density of states, per eV and atom and averaged over about 0.1 eV, is highest (0.85) at −1.25 eV. Within 1.5 eV of the Fermi level it is lowest (0.26) at +0.05 eV."]}, "run_times": {"this_property": ["Our DFT code, r²SCAN single point with density of states (22 atoms, 6×6×6 k-mesh, 12×12×12 k-mesh for the density of states, spin-polarised): 1.8 min on 16 vCPUs (AMD EPYC)."]}}